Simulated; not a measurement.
{"formula": "Na2CoSi4O10", "space_group": "P-1", "property": "magnetic ground state among collinear orders", "method": {"name": "r²SCAN+U (U = 2.3 eV on Co)", "program": "dft", "known_error": "On oxides and halides with a U in our tests, it told rightly whether a magnet has a net moment or is an antiferromagnet in 158 of 184, missed measured ordered moments by 0.3 μB on average, and gave an order to 10 of 11 that really have none. Its competing phases and elements may have used one too. Put on one zero, their energies agreed within 0.13 meV per atom in nine of ten, but about one magnetic run in fifty ended in another state."}, "notes": ["The moments are spins alone, and a site's is that within a sphere whose radius is about 0.4 of its atom's shortest bond.", "A label such as O1 counts that element's sites, in the structure's order.", "In our tests on oxides, the gap in r²SCAN with a U missed measured ones by 0.5 eV on average, and was about as often too wide as too narrow."], "caution": "Some of these results are doubtful; see the notes after them.", "structure": {"cell": {"a": 6.948, "b": 7.682, "c": 9.789, "alpha": 101.34, "beta": 102.72, "gamma": 115.47}, "sites": [["Na", "2i", 0.1602, 0.258, 0.478], ["Na", "2i", 0.2366, 0.7742, 0.9213], ["Co", "2i", 0.2554, 0.1919, 0.0788], ["Si", "2i", 0.1087, 0.8638, 0.2404], ["Si", "2i", 0.262, 0.5637, 0.305], ["Si", "2i", 0.3098, 0.1192, 0.7464], ["Si", "2i", 0.4066, 0.7864, 0.6391], ["O", "2i", 0.0675, 0.8937, 0.0823], ["O", "2i", 0.0741, 0.125, 0.6822], ["O", "2i", 0.0963, 0.6445, 0.2296], ["O", "2i", 0.1549, 0.3265, 0.2268], ["O", "2i", 0.2475, 0.895, 0.6378], ["O", "2i", 0.2854, 0.5996, 0.4808], ["O", "2i", 0.3503, 0.046, 0.3647], ["O", "2i", 0.3869, 0.1427, 0.9162], ["O", "2i", 0.4346, 0.7091, 0.7758], ["O", "2i", 0.4844, 0.2949, 0.6959]], "relaxed_in": "r²SCAN+U (U = 2.3 eV on Co)", "starting_structure": "a calculated one from the Materials Project"}, "values": {"magnetic_order": "ferromagnetic", "kind_of_order_is_decided_in_this_method": false, "net_moment_μB_per_formula_unit": 3.0, "magnetisation_T": 0.16, "site_moments_μB": {"Co": 2.59, "O1": 0.05, "O9": 0.03}, "list_of_orders": [{"order": "spins opposed in none of the Co–Co pairs at 3.24 Å, none at 5.26 Å, all at 5.64 Å and all at 7.77 Å", "energy_meV_per_magnetic_atom": -0.1}, {"order": "spins opposed in none of the Co–Co pairs at 3.24 Å, none at 5.26 Å, all at 5.64 Å and none at 7.77 Å", "energy_meV_per_magnetic_atom": -0.1}, {"order": "spins opposed in none of the Co–Co pairs at 3.24 Å, all at 5.26 Å, all at 5.64 Å and all at 7.77 Å", "energy_meV_per_magnetic_atom": 0.0}, {"order": "spins opposed in none of the Co–Co pairs at 3.24 Å, all at 5.26 Å, all at 5.64 Å and none at 7.77 Å", "energy_meV_per_magnetic_atom": 0.0}, {"order": "parallel spins", "energy_meV_per_magnetic_atom": 0}, {"order": "spins opposed in all of the Co–Co pairs at 3.24 Å, none at 5.26 Å, none at 5.64 Å and all at 7.77 Å", "energy_meV_per_magnetic_atom": 1.2}]}, "ground_state": {"method": "r²SCAN+U", "program": "dft", "energy_above_hull_meV_per_atom": 0}, "notes_on_the_results": {"notes": ["By their coarse meshes of k-points, the list's energies can be several meV off.", "The magnetic order is undecided, since the lowest states are too close to rank with confidence. One of them has opposed spins and no net moment, and the values are for another.", "No state is clearly lower than this one, of those found from 18 collinear starts. The list's distances and energies, per Co, are from rougher runs with fewer k-points, on the structure relaxed from parallel spins. With the full k-points, and relaxed only where that promised a gain, the best other state lies 0.1 meV per Co lower. That is so slight that parallel spins are shown by convention. In the rougher runs, an opposed order at +1.2 meV per Co has a gap in r²SCAN+U that is 0.08 eV wider than parallel spins'. The list leaves out further states, from 0.0 up.", "The electrons with a U may settle in several states, and this is the lowest that a search found in this cell."]}}